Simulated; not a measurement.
{"material": "amorphous SiO₂/largely crystalline HfO₂ with an oxide layer of 75% Zr and 25% Ga", "family": "dipole layers between amorphous silica and largely crystalline hafnia", "design": {"dopant": "Ga", "codopant": "Zr", "share": 75}, "added_cations_1e14_per_cm2": {"Ga": 1.81, "Zr": 5.44}, "method": "Learned potentials made this structure. NEP89 quenched the two films, and PET-MAD relaxed them, and then, with every mass set to 25 u, melted the middle of the stack at 5000 K, held it at 3200 K for 4.5 ps, cooled it to 1400 K in 9 ps and then to 100 K, and relaxed it. r²SCAN at 500 eV (PAW, Γ point, dipole correction) then relaxed it for up to 12 steps, towards 0.12 eV/Å. Atoms tagged 0 stayed where the potentials put them, and those tagged 2 moved as one body. The undoped stacks' and crystalline oxides' values were calculated beforehand in the DFT code, with the same PAW files. A threshold shift is the vacuum step of a blank, which is the same stack with a layer of HfO₂, less this stack's.", "check_against_measurements": "This method missed its check: for six elements, differences between mean shifts were 0.32 V off, where 0.25 was allowed and predicting no change gives 0.44. That supports a large change's direction, and not its size. The other quantities are unchecked. No measured shift was compared for Ga. No measured shift was compared for Zr.", "limits": "There is no silicon channel, gate metal or fixed charge, and the layer was put at the interface by hand. The potentials have no explicit long-range electrostatics. PET-MAD's energies favour large dipoles more than r²SCAN's do, so it probably exaggerates differences between layers. The slab's free faces can set its gap. The melt's height is fixed by an assumed volume for each oxide, which the added thickness mostly repeats.", "note": "This is one small glass. Its step scatters from glass to glass by 0.6 to 1.2 V, depending on the layer, so only the mean of many is a prediction. A state's shares are as the DFT code divides it among the atoms, and another division would give other shares.", "zero_of_the_shifts": "The blank only adds HfO₂ to HfO₂, which should shift nothing, yet its vacuum step lies 0.26 ± 0.05 V from that of the stack with no layer, for an unknown cause. So the zero of these shifts is unsure by about that much, and those from the blank were mostly more negative than the measured ones. This layer's mean shift is negative from the blank and positive from the stack with no layer, so the calculation doesn't show which way it moves a threshold.", "threshold_shift_of_all_cells_V": {"mean": -0.152, "standard_error": 0.068, "cells": 128, "mean_from_the_stack_with_no_layer": 0.113}, "r2SCAN": {"vacuum_step_hafnia_less_silica_eV": -1.379, "slab_gap_eV": 4.361, "highest_filled_state_shares": {"O": 0.95, "Si": 0.0, "Hf": 0.03, "Zr": 0.02, "Ga": 0.0}, "lowest_empty_state_shares": {"O": 0.4, "Si": 0.0, "Hf": 0.57, "Zr": 0.03, "Ga": 0.0}, "threshold_shift_V": -0.121, "largest_force_left_eV_per_angstrom": 0.073, "dopants": {"Ga": {"effective_coordination_number": 3.91, "oxygen_bond_angstrom": 1.847, "share_of_its_oxygens_on_Si": 0.12, "share_of_its_oxygens_on_Hf": 0.5}, "Zr": {"effective_coordination_number": 5.21, "oxygen_bond_angstrom": 2.085, "share_of_its_oxygens_on_Si": 0.43, "share_of_its_oxygens_on_Hf": 0.3}}, "Si_O_Si_bridges": 43, "oxygens_on_one_Si": 10, "O_O_bonds": 0}, "structure_from_the_learned_potentials": {"cell_angstrom": [10.5, 10.5, 29.0], "elements": "O Si O O O O Si O O O Si O O O Si O O Si O Si O Si O O O Si O Si Si O Si Si O O O O Si O O O O O Si O O O O O Si Si Si Si O O O O O O O O Si O O Si Si Si O O Si O Si O O Hf O Hf Hf Hf Hf O Hf O Hf Hf O O Hf O Hf O Hf O Hf O O Hf O O O Hf O Hf O O O O O O O O O O Hf O O O O O O O O O O O Hf Hf Hf O Hf O O Hf O O O O Hf O Hf O Hf O O O O Zr O O Zr Ga O Zr O Zr O Zr O O Zr O Ga O O O O O O", "tags": "01010000100110100100010101110100001000111101111011010101101111101001001111221122122112121211222211111221222112212122211112221221111212111222212111111111111111111111111", "positions_angstrom": [[2.121, 7.28, 5.217], [6.437, 8.582, 9.955], [10.264, 1.556, 7.952], [5.738, 4.215, 13.734], [2.691, 8.242, 7.706], [8.355, 8.876, 6.771], [4.831, 10.38, 6.1], [0.05, 10.174, 5.991], [5.359, 1.566, 11.931], [6.27, 8.581, 8.339], [0.687, 0.964, 6.728], [5.206, 9.598, 13.118], [1.412, 2.326, 9.835], [10.127, 7.461, 5.588], [1.314, 7.934, 11.424], [0.096, 8.623, 8.003], [5.405, 4.219, 6.366], [5.239, 5.027, 10.124], [1.073, 3.748, 7.556], [0.381, 2.865, 8.711], [3.674, 9.359, 5.522], [9.451, 3.991, 11.053], [3.021, 3.514, 5.693], [6.512, 5.504, 10.994], [0.8, 4.905, 5.233], [8.358, 7.107, 14.533], [7.719, 7.753, 10.516], [4.287, 2.241, 10.878], [0.868, 6.426, 5.8], [5.146, 3.42, 10.19], [1.425, 3.586, 5.981], [3.498, 0.993, 8.323], [4.831, 1.484, 5.626], [4.603, 10.494, 7.693], [10.098, 0.038, 14.006], [6.742, 6.724, 6.609], [9.913, 8.779, 6.541], [4.023, 2.496, 7.925], [3.736, 1.018, 9.933], [3.066, 2.93, 11.665], [0.623, 9.329, 11.828], [9.118, 5.571, 10.991], [6.857, 8.356, 6.853], [5.114, 7.912, 10.567], [2.895, 8.099, 11.82], [9.664, 3.59, 9.479], [7.858, 6.664, 13.018], [1.055, 6.288, 7.419], [4.172, 7.127, 11.586], [7.811, 6.393, 11.425], [1.317, 7.613, 8.309], [0.638, 6.562, 13.886], [0.813, 2.128, 5.578], [0.697, 6.732, 12.271], [2.126, 0.716, 7.47], [6.467, 10.06, 10.646], [1.238, 1.27, 12.366], [6.137, 9.443, 5.857], [8.257, 3.218, 11.818], [1.335, 7.447, 9.89], [6.059, 0.062, 12.129], [0.4, 3.699, 11.765], [3.93, 5.683, 10.873], [5.452, 5.758, 6.98], [0.9, 10.36, 13.092], [3.242, 7.932, 6.188], [4.287, 6.706, 6.373], [4.606, 6.906, 13.141], [4.372, 2.923, 6.382], [5.309, 5.519, 8.586], [1.496, 2.558, 11.46], [8.058, 0.439, 16.184], [7.708, 2.084, 19.798], [7.819, 5.969, 18.458], [2.557, 3.456, 21.762], [4.307, 4.87, 22.248], [4.568, 5.992, 17.692], [9.459, 3.204, 19.655], [4.307, 10.117, 22.262], [6.061, 5.982, 21.968], [6.075, 8.52, 19.547], [9.556, 3.452, 21.766], [0.807, 4.868, 22.248], [2.623, 8.708, 19.693], [2.709, 5.212, 18.379], [2.557, 0.73, 21.966], [9.608, 8.481, 19.606], [4.306, 8.743, 23.733], [0.737, 0.814, 18.669], [7.803, 3.495, 23.721], [4.346, 0.615, 18.175], [9.362, 4.515, 17.961], [9.558, 2.201, 23.35], [2.556, 8.704, 21.778], [4.304, 3.498, 23.719], [0.808, 10.116, 22.262], [9.948, 7.525, 14.478], [9.549, 7.04, 18.105], [6.157, 4.698, 18.134], [0.677, 5.736, 18.286], [1.889, 2.494, 18.062], [7.809, 4.868, 22.252], [0.807, 6.302, 23.779], [7.815, 9.85, 20.016], [4.308, 1.059, 23.778], [6.054, 3.458, 21.764], [6.055, 8.705, 21.778], [0.69, 4.635, 19.997], [0.663, 2.068, 20.171], [0.808, 1.058, 23.78], [0.81, 3.496, 23.719], [9.663, 9.915, 18.226], [2.557, 7.449, 23.357], [4.387, 4.551, 20.169], [7.813, 6.302, 23.782], [9.557, 0.725, 21.971], [6.059, 0.73, 21.968], [6.288, 7.207, 17.942], [7.831, 4.635, 20.098], [6.069, 9.982, 18.109], [0.801, 9.851, 20.18], [9.558, 5.98, 21.964], [9.555, 8.701, 21.777], [4.307, 6.303, 23.778], [6.007, 3.298, 19.598], [7.806, 10.115, 22.264], [6.058, 2.206, 23.349], [4.136, 7.491, 19.149], [2.611, 3.532, 19.651], [1.096, 7.441, 19.385], [6.123, 2.017, 17.808], [2.558, 2.206, 23.348], [4.38, 9.882, 20.103], [2.556, 5.982, 21.963], [4.365, 4.235, 16.328], [4.26, 6.758, 15.876], [7.888, 0.625, 18.294], [7.808, 1.057, 23.784], [9.559, 7.448, 23.357], [0.807, 8.743, 23.733], [6.059, 7.451, 23.359], [9.564, 1.876, 18.098], [7.802, 8.742, 23.735], [7.816, 7.357, 19.937], [0.02, 5.08, 14.134], [4.144, 5.232, 14.43], [2.181, 9.818, 13.955], [7.447, 8.36, 14.953], [9.636, 4.292, 15.664], [5.292, 2.641, 16.241], [8.255, 5.846, 15.619], [3.634, 8.512, 14.333], [2.507, 10.159, 18.23], [2.168, 3.078, 16.034], [2.126, 6.916, 14.441], [6.488, 10.1, 14.982], [0.351, 2.318, 15.674], [3.712, 1.638, 16.516], [6.973, 2.738, 13.311], [4.199, 2.123, 19.504], [9.414, 1.216, 15.159], [7.287, 0.504, 13.1], [8.506, 2.845, 14.69], [5.996, 1.715, 14.882], [1.001, 4.79, 16.519], [2.721, 3.906, 14.317], [4.702, 9.525, 15.679]]}, "structure_after_r2SCAN": {"cell_angstrom": [10.5, 10.5, 29.0], "elements": "O Si O O O O Si O O O Si O O O Si O O Si O Si O Si O O O Si O Si Si O Si Si O O O O Si O O O O O Si O O O O O Si Si Si Si O O O O O O O O Si O O Si Si Si O O Si O Si O O Hf O Hf Hf Hf Hf O Hf O Hf Hf O O Hf O Hf O Hf O Hf O O Hf O O O Hf O Hf O O O O O O O O O O Hf O O O O O O O O O O O Hf Hf Hf O Hf O O Hf O O O O Hf O Hf O Hf O O O O Zr O O Zr Ga O Zr O Zr O Zr O O Zr O Ga O O O O O O", "tags": "01010000100110100100010101110100001000111101111011010101101111101001001111221122122112121211222211111221222112212122211112221221111212111222212111111111111111111111111", "positions_angstrom": [[2.121, 7.28, 5.217], [6.417, 8.566, 9.95], [10.264, 1.556, 7.952], [5.695, 4.182, 13.749], [2.691, 8.242, 7.706], [8.355, 8.876, 6.771], [4.831, 10.38, 6.1], [0.05, 10.174, 5.991], [5.346, 1.548, 11.906], [6.27, 8.581, 8.339], [0.687, 0.964, 6.728], [5.173, 9.588, 13.082], [1.428, 2.345, 9.819], [10.127, 7.461, 5.588], [1.286, 7.922, 11.387], [0.096, 8.623, 8.003], [5.405, 4.219, 6.366], [5.218, 5.009, 10.113], [1.073, 3.748, 7.556], [0.381, 2.865, 8.711], [3.674, 9.359, 5.522], [9.438, 3.978, 11.036], [3.021, 3.514, 5.693], [6.473, 5.478, 11.014], [0.8, 4.905, 5.233], [8.318, 7.103, 14.526], [7.678, 7.726, 10.535], [4.276, 2.23, 10.861], [0.868, 6.426, 5.8], [5.139, 3.402, 10.172], [1.425, 3.586, 5.981], [3.498, 0.993, 8.323], [4.831, 1.484, 5.626], [4.603, 10.494, 7.693], [10.02, 0.006, 13.846], [6.742, 6.724, 6.609], [9.913, 8.779, 6.541], [4.023, 2.496, 7.925], [3.724, 0.999, 9.932], [3.068, 2.927, 11.654], [0.612, 9.341, 11.707], [9.087, 5.555, 10.974], [6.857, 8.356, 6.853], [5.068, 7.909, 10.52], [2.861, 8.071, 11.808], [9.652, 3.582, 9.464], [7.829, 6.609, 13.027], [1.055, 6.288, 7.419], [4.143, 7.114, 11.542], [7.779, 6.362, 11.432], [1.317, 7.613, 8.309], [0.574, 6.559, 13.847], [0.813, 2.128, 5.578], [0.62, 6.756, 12.238], [2.126, 0.716, 7.47], [6.454, 10.042, 10.632], [1.25, 1.26, 12.317], [6.137, 9.443, 5.857], [8.234, 3.2, 11.773], [1.344, 7.392, 9.874], [6.046, 0.045, 12.111], [0.383, 3.685, 11.752], [3.899, 5.665, 10.843], [5.452, 5.758, 6.98], [0.859, 10.342, 12.994], [3.242, 7.932, 6.188], [4.287, 6.706, 6.373], [4.602, 6.911, 13.087], [4.372, 2.923, 6.382], [5.309, 5.519, 8.586], [1.498, 2.566, 11.442], [8.04, 0.452, 16.037], [7.703, 2.214, 19.608], [7.821, 6.098, 18.16], [2.553, 3.603, 21.524], [4.304, 5.017, 22.01], [4.552, 6.049, 17.587], [9.448, 3.326, 19.451], [4.303, 10.264, 22.023], [6.058, 6.129, 21.729], [6.077, 8.625, 19.318], [9.552, 3.599, 21.528], [0.803, 5.014, 22.01], [2.607, 8.827, 19.467], [2.668, 5.353, 18.207], [2.553, 0.877, 21.727], [9.622, 8.594, 19.369], [4.302, 8.89, 23.495], [0.726, 0.94, 18.437], [7.8, 3.642, 23.482], [4.342, 0.694, 17.982], [9.371, 4.618, 17.779], [9.554, 2.348, 23.112], [2.553, 8.851, 21.54], [4.3, 3.645, 23.48], [0.804, 10.262, 22.023], [9.904, 7.536, 14.464], [9.57, 7.159, 17.868], [6.187, 4.769, 17.859], [0.673, 5.844, 18.079], [1.9, 2.602, 17.865], [7.805, 5.015, 22.013], [0.803, 6.449, 23.54], [7.795, 9.987, 19.802], [4.304, 1.206, 23.54], [6.051, 3.604, 21.526], [6.051, 8.852, 21.54], [0.673, 4.762, 19.785], [0.656, 2.188, 19.946], [0.804, 1.205, 23.541], [0.806, 3.643, 23.48], [9.66, 10.036, 18.015], [2.554, 7.596, 23.119], [4.408, 4.715, 19.89], [7.809, 6.448, 23.543], [9.553, 0.872, 21.732], [6.056, 0.877, 21.729], [6.243, 7.296, 17.744], [7.821, 4.785, 19.855], [6.081, 10.065, 17.848], [0.8, 9.985, 19.95], [9.555, 6.127, 21.725], [9.552, 8.848, 21.538], [4.304, 6.45, 23.539], [6.017, 3.422, 19.368], [7.802, 10.262, 22.025], [6.054, 2.353, 23.11], [4.13, 7.611, 18.979], [2.61, 3.649, 19.426], [1.088, 7.564, 19.174], [6.116, 2.101, 17.618], [2.554, 2.353, 23.109], [4.379, 10.024, 19.859], [2.552, 6.129, 21.724], [4.246, 4.262, 16.236], [4.207, 6.8, 15.775], [7.877, 0.743, 18.116], [7.804, 1.203, 23.545], [9.555, 7.595, 23.119], [0.804, 8.89, 23.495], [6.055, 7.598, 23.121], [9.537, 2.008, 17.878], [7.799, 8.889, 23.496], [7.827, 7.498, 19.66], [-0.094, 5.091, 14.058], [4.091, 5.261, 14.351], [2.101, 9.781, 13.891], [7.38, 8.346, 14.917], [9.599, 4.255, 15.606], [5.249, 2.726, 16.067], [8.213, 5.876, 15.654], [3.58, 8.51, 14.272], [2.489, 10.271, 18.012], [2.147, 3.067, 15.826], [2.073, 6.881, 14.387], [6.426, 10.089, 14.971], [0.341, 2.26, 15.512], [3.682, 1.68, 16.312], [6.932, 2.721, 13.25], [4.197, 2.258, 19.277], [9.382, 1.197, 15.0], [7.275, 0.482, 13.075], [8.452, 2.837, 14.626], [5.934, 1.69, 14.782], [0.98, 4.762, 16.365], [2.668, 3.957, 14.144], [4.601, 9.545, 15.622]]}, "run_times": ["melt and quench of 2 cells with the learned potential PET-MAD, 64 runs (167 atoms): 3,161 to 8,061 s each on 4 vCPUs (AMD EPYC).", "r²SCAN relaxation, 128 runs (167 atoms): 102 to 1,540 s each on 16 vCPUs (AMD EPYC, Intel Xeon).", "HSE06 single point, 4 runs (167 atoms): 429 to 644 s each on 16 vCPUs (AMD EPYC)."]}